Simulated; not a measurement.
{"formula": "Tm2Ni2Al", "space_group": "Immm", "property": "Bader charges", "method": {"name": "r²SCAN, with Bader's analysis of the density", "program": "our DFT code", "known_error": "In our tests on ten compounds of lanthanides with 4f in the core, our DFT code's charge on the lanthanide was 0.03 to 0.08 e higher than VASP's, and no other element's differed by more."}, "notes": ["A Bader charge is not an oxidation state: in a salt it's usually smaller, and in an alloy it also counts how the atoms share the space.", "Our own script averages the atoms' charges, and gives any maximum of the density on a bond between two like atoms of a non-metal or metalloid to those atoms.", "Electrons between the atoms, as in an electride, count as an atom's unless the density has a maximum there.", "The remaining notes are on the crystal's structure and ground state.", "Tm is calculated as trivalent, with its 4f electrons held in the core, so their moment and levels are left out. Its PAW file is pslibrary's, regenerated with an added f projector that was set by agreement with VASP."], "structure": {"cell": {"a": 4.124, "b": 5.306, "c": 8.128}, "sites": [["Tm", "4i", 0, 0, 0.2976], ["Ni", "4g", 0, 0.267, 0], ["Al", "2b", 0, 0.5, 0.5]], "relaxed_in": "r²SCAN", "starting_structure": "a calculated one from the Materials Project"}, "values": {"mean_charges_e": {"Tm": 1.41, "Ni": -1.64, "Al": 0.47}, "mean_basin_volumes_Å3": {"Tm": 16.2, "Ni": 20.7, "Al": 15.1}}, "ground_state": {"method": "r²SCAN", "program": "our DFT code", "energy_above_hull_meV_per_atom": 0, "magnetic_order_without_4f_moments": "none"}, "run_times": {"this_property": ["Our DFT code, r²SCAN single point with Bader charges (5 atoms, 1,152 k-points): 21 s on 4 vCPUs (AMD EPYC)."]}}